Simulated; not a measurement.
{"formula": "Ba3Ag3Sn8", "space_group": "C2/m", "property": "electric field gradients and quadrupole couplings", "method": {"name": "r²SCAN", "program": "dft", "known_error": "In our tests on 74 crystals, 83 quadrupole couplings of various elements lay typically 10% from the measured ones, and within 25% four times in five, though small ones can be far off."}, "notes": ["The gradients are for atoms at rest. Vzz is the tensor's principal value of largest size. A coupling is the size of eQVzz/h, for the isotope's tabulated quadrupole moment Q (Stone, IAEA, INDC(NDS)-0833, 2021). A site's number counts its element's sites in the structure's order.", "Spin–orbit coupling is left out, which can move the gradients at and beside Sn. In our tests it moved some heavy elements' by next to nothing, and Bi's in Bi₂Se₃ by over half."], "structure": {"cell": {"a": 18.099, "b": 5.066, "c": 10.755, "beta": 125.4}, "sites": [["Ba", "2a", 0, 0, 0], ["Ba", "4i", 0.3075, 0, 0.3122], ["Ag", "2c", 0, 0, 0.5], ["Ag", "4i", 0.3372, 0, 0.694], ["Sn", "4i", 0.1446, 0, 0.4207], ["Sn", "4i", 0.1508, 0, 0.8733], ["Sn", "4i", 0.348, 0, 0.9696], ["Sn", "4i", 0.4961, 0, 0.6953]], "relaxed_in": "r²SCAN", "starting_structure": "a calculated one from the Alexandria database"}, "values": {"sites": {"Ba1": {"Vzz_1e21_V_per_m2": -3.56, "asymmetry": 0.14, "Vzz_axis": "at 73° to its shortest bond (to Sn)", "isotope": "137Ba", "quadrupole_coupling_size_MHz": 20.3, "highest_NQR_line_MHz": 10.2}, "Ba2": {"Vzz_1e21_V_per_m2": 2.63, "asymmetry": 0.53, "Vzz_axis": "towards a neighbouring Sn", "isotope": "137Ba", "quadrupole_coupling_size_MHz": 15.0, "highest_NQR_line_MHz": 7.85}, "Ag1": {"Vzz_1e21_V_per_m2": -3.4, "asymmetry": 0.3}, "Ag2": {"Vzz_1e21_V_per_m2": 1.15, "asymmetry": 0.01}, "Sn1": {"Vzz_1e21_V_per_m2": -17.5, "asymmetry": 0.26}, "Sn2": {"Vzz_1e21_V_per_m2": -15.2, "asymmetry": 0.18}, "Sn3": {"Vzz_1e21_V_per_m2": -5.43, "asymmetry": 0.21}, "Sn4": {"Vzz_1e21_V_per_m2": -13.4, "asymmetry": 0.73}}}, "ground_state": {"method": "r²SCAN", "program": "dft", "energy_above_hull_meV_per_atom": 88, "magnetic_order": "none"}, "notes_on_the_results": {"notes": ["At Ag1, Ag2, Sn1, Sn2, Sn3 and Sn4, a coarser mesh of k-points may change the gradient by up to a quarter, or by 0.04 × 10²¹ V/m² where it is small."]}, "run_times": {"this_property": ["r²SCAN single point with electric field gradients, 2 runs (14 atoms): 30 s (240 k-points) and 45 s (480 k-points) on 16 vCPUs (Intel Xeon)."]}}